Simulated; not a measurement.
{"series": "Wet etching by HCl, with 3 further water molecules: Si–OSiH₃, with OH or CH₃ on the centre", "what_changes": "the number of CH₃ groups on the centre", "about": "These values are gathered from the members' own records, and the series may have further members that aren't given here. A pair of members is compared in the methods that have both. The methods disagree on it if two put it in opposite orders, each by more than any stated margin, and it's otherwise too close to tell if one is within that margin. Signs are counted likewise. A percentage is null where the mean size is within the margin. Agreement between methods doesn't show that they're right.", "quantities": [{"quantity": "the free-energy barrier at 25 °C, in kJ/mol, as the largest rise from the separate reactants, their complex or an intermediate", "methods_and_checks": ["Each cluster is a free molecule, whose name gives the bond that breaks after a dash, or as atoms 1 and 2 of its SMILES, and one step's rate isn't a film's etch rate. The functionals' values are def2-TZVPD single points by PySCF 2.15.1, in SMD water unless another continuum is named, on B3LYP-D4's structures, which a learned potential proposed, and with B3LYP-D4's vibrations. Any CCSD(T) is Psi4 1.11's DLPNO, with MP2's correction to the basis limit and ωB97M-V's solvation. The separate reactants are the cluster alone, and the etchant with its waters, each at 1 mol/L but for water, which is pure. Every method's barrier is along the path whose top is the lowest found by ωB97M-V, though it may start from a minimum beside that path, and every method's highest free energy is on that same path, which needn't be the lowest by the other methods. These calculations missed their check against measurements. ωB97M-V's barriers are 13 kJ/mol (17%) off on average for molecules in water, and order 49 of 53 clearly different pairs rightly, but its differences are about as far off as the measured ones are large. Against films' etch rates it's 27 kJ/mol (30%) off for Si, Ge and their compounds, and 44 (54%) too low for metals' oxides. It orders only 24 of 35 clear pairs of films rightly, and wrongly makes nitride faster than silica in dilute HF, and Ge slower than Si in H₂O₂.", "The etchant's parts start together, and the cost of bringing them together from a dilute bath is left out."], "members": [{"member": "Si(OH)₃–OSiH₃", "note": "Associative. Its zero leaves out the coming together of Cl⁻ and H₃O⁺ from a dilute bath, whose free energy is +22 kJ/mol by ωB97M-V at 1 mol/L, from three waters round each. Its record lists a doubt.", "ωB97M-V": 85.3, "PBE0-D3(BJ)": 93.4, "r²SCAN-D4": 94.2, "LC-ωPBE-D3(BJ)": 89.1, "CCSD(T)": 86.9, "ωB97M-V in C-PCM": 84.4}, {"member": "Si(CH₃)(OH)₂–OSiH₃", "note": "Associative. Its zero leaves out the coming together of Cl⁻ and H₃O⁺ from a dilute bath, whose free energy is +22 kJ/mol by ωB97M-V at 1 mol/L, from three waters round each.", "ωB97M-V": 83.5, "PBE0-D3(BJ)": 87.9, "r²SCAN-D4": 91.9, "LC-ωPBE-D3(BJ)": 84.2, "CCSD(T)": 87.2, "ωB97M-V in C-PCM": 81.4}, {"member": "Si(CH₃)₃–OSiH₃", "note": "Direct. Its zero leaves out the coming together of Cl⁻ and H₃O⁺ from a dilute bath, whose free energy is +22 kJ/mol by ωB97M-V at 1 mol/L, from three waters round each.", "ωB97M-V": 87.2, "PBE0-D3(BJ)": 95.3, "r²SCAN-D4": 100.2, "LC-ωPBE-D3(BJ)": 91.7, "ωB97M-V in C-PCM": 86.8}], "agreement": {"margin": 4.0, "all methods": {"on_each_member's_sign": {"agree": 3, "disagree": 0}, "on_each_pair's_order": {"agree": 0, "disagree": 0, "too_close_to_tell": 3}}, "PBE0-D3(BJ) against ωB97M-V": {"on_each_member's_sign": {"agree": 3, "disagree": 0}, "on_each_pair's_order": {"agree": 0, "disagree": 0, "too_close_to_tell": 3}, "mean_difference": 6.87, "mean_absolute_difference_as_percent_of_the_mean_size": 8.0, "mean_absolute_difference_in_changes_between_members_as_percent_of_their_mean_size": null}, "r²SCAN-D4 against ωB97M-V": {"on_each_member's_sign": {"agree": 3, "disagree": 0}, "on_each_pair's_order": {"agree": 0, "disagree": 0, "too_close_to_tell": 3}, "mean_difference": 10.1, "mean_absolute_difference_as_percent_of_the_mean_size": 11.8, "mean_absolute_difference_in_changes_between_members_as_percent_of_their_mean_size": null}, "LC-ωPBE-D3(BJ) against ωB97M-V": {"on_each_member's_sign": {"agree": 3, "disagree": 0}, "on_each_pair's_order": {"agree": 0, "disagree": 0, "too_close_to_tell": 3}, "mean_difference": 3.0, "mean_absolute_difference_as_percent_of_the_mean_size": 3.5, "mean_absolute_difference_in_changes_between_members_as_percent_of_their_mean_size": null}, "ωB97M-V in C-PCM against ωB97M-V": {"on_each_member's_sign": {"agree": 3, "disagree": 0}, "on_each_pair's_order": {"agree": 0, "disagree": 0, "too_close_to_tell": 3}, "mean_difference": -1.13, "mean_absolute_difference_as_percent_of_the_mean_size": 1.3, "mean_absolute_difference_in_changes_between_members_as_percent_of_their_mean_size": null}, "CCSD(T) against ωB97M-V": {"on_each_member's_sign": {"agree": 2, "disagree": 0}, "on_each_pair's_order": {"agree": 0, "disagree": 0, "too_close_to_tell": 1}, "mean_difference": 2.65, "mean_absolute_difference_as_percent_of_the_mean_size": 3.1, "mean_absolute_difference_in_changes_between_members_as_percent_of_their_mean_size": null}}}, {"quantity": "the path's highest free energy above the separate reactants at 25 °C, in kJ/mol", "methods_and_checks": ["Each cluster is a free molecule, whose name gives the bond that breaks after a dash, or as atoms 1 and 2 of its SMILES, and one step's rate isn't a film's etch rate. The functionals' values are def2-TZVPD single points by PySCF 2.15.1, in SMD water unless another continuum is named, on B3LYP-D4's structures, which a learned potential proposed, and with B3LYP-D4's vibrations. Any CCSD(T) is Psi4 1.11's DLPNO, with MP2's correction to the basis limit and ωB97M-V's solvation. The separate reactants are the cluster alone, and the etchant with its waters, each at 1 mol/L but for water, which is pure. Every method's barrier is along the path whose top is the lowest found by ωB97M-V, though it may start from a minimum beside that path, and every method's highest free energy is on that same path, which needn't be the lowest by the other methods. These calculations missed their check against measurements. ωB97M-V's barriers are 13 kJ/mol (17%) off on average for molecules in water, and order 49 of 53 clearly different pairs rightly, but its differences are about as far off as the measured ones are large. Against films' etch rates it's 27 kJ/mol (30%) off for Si, Ge and their compounds, and 44 (54%) too low for metals' oxides. It orders only 24 of 35 clear pairs of films rightly, and wrongly makes nitride faster than silica in dilute HF, and Ge slower than Si in H₂O₂.", "The etchant's parts start together, and the cost of bringing them together from a dilute bath is left out."], "members": [{"member": "Si(OH)₃–OSiH₃", "ωB97M-V": 85.3, "PBE0-D3(BJ)": 93.4, "r²SCAN-D4": 94.2, "LC-ωPBE-D3(BJ)": 89.1, "CCSD(T)": 86.9, "ωB97M-V in C-PCM": 84.4}, {"member": "Si(CH₃)(OH)₂–OSiH₃", "ωB97M-V": 83.5, "PBE0-D3(BJ)": 87.9, "r²SCAN-D4": 91.9, "LC-ωPBE-D3(BJ)": 84.2, "CCSD(T)": 87.2, "ωB97M-V in C-PCM": 81.4}, {"member": "Si(CH₃)₃–OSiH₃", "ωB97M-V": 87.2, "PBE0-D3(BJ)": 95.3, "r²SCAN-D4": 100.2, "LC-ωPBE-D3(BJ)": 91.7, "ωB97M-V in C-PCM": 86.8}], "agreement": {"margin": 4.0, "all methods": {"on_each_member's_sign": {"agree": 3, "disagree": 0}, "on_each_pair's_order": {"agree": 0, "disagree": 0, "too_close_to_tell": 3}}, "PBE0-D3(BJ) against ωB97M-V": {"on_each_member's_sign": {"agree": 3, "disagree": 0}, "on_each_pair's_order": {"agree": 0, "disagree": 0, "too_close_to_tell": 3}, "mean_difference": 6.87, "mean_absolute_difference_as_percent_of_the_mean_size": 8.0, "mean_absolute_difference_in_changes_between_members_as_percent_of_their_mean_size": null}, "r²SCAN-D4 against ωB97M-V": {"on_each_member's_sign": {"agree": 3, "disagree": 0}, "on_each_pair's_order": {"agree": 0, "disagree": 0, "too_close_to_tell": 3}, "mean_difference": 10.1, "mean_absolute_difference_as_percent_of_the_mean_size": 11.8, "mean_absolute_difference_in_changes_between_members_as_percent_of_their_mean_size": null}, "LC-ωPBE-D3(BJ) against ωB97M-V": {"on_each_member's_sign": {"agree": 3, "disagree": 0}, "on_each_pair's_order": {"agree": 0, "disagree": 0, "too_close_to_tell": 3}, "mean_difference": 3.0, "mean_absolute_difference_as_percent_of_the_mean_size": 3.5, "mean_absolute_difference_in_changes_between_members_as_percent_of_their_mean_size": null}, "ωB97M-V in C-PCM against ωB97M-V": {"on_each_member's_sign": {"agree": 3, "disagree": 0}, "on_each_pair's_order": {"agree": 0, "disagree": 0, "too_close_to_tell": 3}, "mean_difference": -1.13, "mean_absolute_difference_as_percent_of_the_mean_size": 1.3, "mean_absolute_difference_in_changes_between_members_as_percent_of_their_mean_size": null}, "CCSD(T) against ωB97M-V": {"on_each_member's_sign": {"agree": 2, "disagree": 0}, "on_each_pair's_order": {"agree": 0, "disagree": 0, "too_close_to_tell": 1}, "mean_difference": 2.65, "mean_absolute_difference_as_percent_of_the_mean_size": 3.1, "mean_absolute_difference_in_changes_between_members_as_percent_of_their_mean_size": null}}}, {"quantity": "the free energy of the whole reaction with the neutral reagent, between separate molecules with no explicit water at 25 °C, in kJ/mol", "methods_and_checks": ["Each cluster is a free molecule, whose name gives the bond that breaks after a dash, or as atoms 1 and 2 of its SMILES, and one step's rate isn't a film's etch rate. The functionals' values are def2-TZVPD single points by PySCF 2.15.1, in SMD water unless another continuum is named, on B3LYP-D4's structures, which a learned potential proposed, and with B3LYP-D4's vibrations. Any CCSD(T) is Psi4 1.11's DLPNO, with MP2's correction to the basis limit and ωB97M-V's solvation. The separate reactants are the cluster alone, and the etchant with its waters, each at 1 mol/L but for water, which is pure.", "Against eight measured equilibria, ωB97M-V's net reactions are 28 kJ/mol (109%) too favourable for the four in which HF replaces a borate's OH, and 6 (47%) off on average for the rest."], "members": [{"member": "Si(OH)₃–OSiH₃", "ωB97M-V": 14.4, "PBE0-D3(BJ)": 9.7, "r²SCAN-D4": 13.2, "LC-ωPBE-D3(BJ)": 14.6, "CCSD(T)": 17.4, "ωB97M-V in C-PCM": 20.6}, {"member": "Si(CH₃)(OH)₂–OSiH₃", "ωB97M-V": 8.1, "PBE0-D3(BJ)": 3.0, "r²SCAN-D4": 7.0, "LC-ωPBE-D3(BJ)": 8.3, "CCSD(T)": 10.5, "ωB97M-V in C-PCM": 14.5}, {"member": "Si(CH₃)₃–OSiH₃", "ωB97M-V": -6.8, "PBE0-D3(BJ)": -11.5, "r²SCAN-D4": -6.7, "LC-ωPBE-D3(BJ)": -6.1, "CCSD(T)": -5.5, "ωB97M-V in C-PCM": -0.4}], "agreement": {"margin": 4.0, "all methods": {"on_each_member's_sign": {"agree": 1, "disagree": 0, "too_close_to_tell": 2}, "on_each_pair's_order": {"agree": 3, "disagree": 0}}, "PBE0-D3(BJ) against ωB97M-V": {"on_each_member's_sign": {"agree": 2, "disagree": 0, "too_close_to_tell": 1}, "on_each_pair's_order": {"agree": 3, "disagree": 0}, "mean_difference": -4.83, "mean_absolute_difference_as_percent_of_the_mean_size": 49.5, "mean_absolute_difference_in_changes_between_members_as_percent_of_their_mean_size": 1.9}, "r²SCAN-D4 against ωB97M-V": {"on_each_member's_sign": {"agree": 3, "disagree": 0}, "on_each_pair's_order": {"agree": 3, "disagree": 0}, "mean_difference": -0.733, "mean_absolute_difference_as_percent_of_the_mean_size": 8.2, "mean_absolute_difference_in_changes_between_members_as_percent_of_their_mean_size": 6.1}, "LC-ωPBE-D3(BJ) against ωB97M-V": {"on_each_member's_sign": {"agree": 3, "disagree": 0}, "on_each_pair's_order": {"agree": 3, "disagree": 0}, "mean_difference": 0.367, "mean_absolute_difference_as_percent_of_the_mean_size": 3.8, "mean_absolute_difference_in_changes_between_members_as_percent_of_their_mean_size": 2.4}, "CCSD(T) against ωB97M-V": {"on_each_member's_sign": {"agree": 3, "disagree": 0}, "on_each_pair's_order": {"agree": 3, "disagree": 0}, "mean_difference": 2.23, "mean_absolute_difference_as_percent_of_the_mean_size": 22.9, "mean_absolute_difference_in_changes_between_members_as_percent_of_their_mean_size": 8.0}, "ωB97M-V in C-PCM against ωB97M-V": {"on_each_member's_sign": {"agree": 2, "disagree": 0, "too_close_to_tell": 1}, "on_each_pair's_order": {"agree": 3, "disagree": 0}, "mean_difference": 6.33, "mean_absolute_difference_as_percent_of_the_mean_size": 64.8, "mean_absolute_difference_in_changes_between_members_as_percent_of_their_mean_size": 0.9}}}]}